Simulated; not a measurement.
{"step": "MoOCl4* → MoCl4* + O*", "covered_by": "H*, 12 in the cell, or 10.7 a nm²", "face": "Mo(110)", "about": "Part of a network of reactions for the thermal atomic layer deposition of Mo on itself. The slab was cut from the crystal at rev-vdW-DF2's lattice (a = 3.149 Å), and is 6.7 Å thick, with its lowest 50% of atoms held. In rev-vdW-DF2's tests of this slab with Cl, CO and an adatom, a finer k-mesh than the energies' moved an energy of adsorption by up to 0.03 eV (1.5%), a wider cell (where the site was the same) by 0.02 eV (0.8%), and more held layers by 0.02 eV (0.9%), where the percentages are of those energies' mean size. ", "method": "Plane-wave PAW DFT in our DFT code. rev-vdW-DF2 made the structures and vibrations, from starts that learned potentials proposed, and r²SCAN+rVV10, optB88-vdW and RPBE are single points on those structures. optB88-vdW is close kin to rev-vdW-DF2, so their agreement shows little. RPBE has no dispersion, so it binds large fragments too weakly, to the slab and to each other. A star marks what is adsorbed. Energies are electronic, with no zero-point energy unless they say so. PET-MAD ran with D3 dispersion. The slab is Mo64, with its lowest 32 atoms held, in a cell of 1.12 nm² by 25 Å, with a dipole correction. Its k-mesh is 2×2 shifted for structures and 3×3 for energies, which are extrapolated from a Gaussian smearing of 0.2 eV. Each energy had a search for lower electronic states. rev-vdW-DF2's also tested for a magnet, and the other methods have spin only where it found one. In a bond or a structure the slab's atoms are marked (s) and the layer's (l), and z is from the slab's highest atom under the layer alone. Atoms count as bonded within 1.22 times the sum of their covalent radii plus 0.1 Å, and hollows of different stacking aren't told apart. Wavenumbers are with the slab held still, so by the reduced mass the stretch of a bond to one of its atoms is too low, by up to about half where that atom is much the lighter. The layer is held still too, so the stretch of a heavy atom's bond to one of its light atoms can be several times too low. The layer's copies are spectators, and whatever the equation names is added to them. Every structure has that same count, which stay whole on the slab but are arranged anew, and its energy is taken against the layer alone, as its own search arranged it, which needn't be the lowest way. What is added can squeeze the spectators into the rest of a small cell, which can cost more than on a wide face at this coverage. Only a metal atom that is added, bare or in a complex, may bond to spectators, and not if one of its ligands is their like. Any other bond to one counts as another species, and so as another step. Whether such a layer would form, or last at a process's temperature, isn't tested here. Each reactant and product is at its lowest found, in a cell of its own with the whole layer. But MoOCl4* was sought by landing the free molecule, so a lower form may lie behind a barrier. A path may pass through such a form, and the values still count from the given one.", "the_layer_alone_in_rev-vdW-DF2": {"copies_by_their_bonds": {"H to 3 Mo": 12}}, "search": "The learned potential PET-MAD began 18 scans and 40 guesses with the bonds half made, tried tops in 112 further arrangements of the spectators, and refined the lowest. DFT tried 2 of its lowest paths, and a lower one may exist. Moves between sites, of the spectators too, are taken to be faster than the step.", "known_errors": ["Against 15 barriers of small molecules on Ru, Rh, Ir and NiAl, derived from measurements (three are those of functionals that match molecular beams, one of them RPBE), the mean absolute error was 0.41 eV (46% of the mean size) in rev-vdW-DF2, 0.50 (55%) in r²SCAN+rVV10, 0.35 (39%) in optB88-vdW and 0.16 (18%) in RPBE. On average rev-vdW-DF2 put the 7 from the gas 0.56 eV (77%) too low, the 5 splittings on the surface 0.29 eV (31%) too low and the 3 recombinations 0.28 eV (22%) too high. In rev-vdW-DF2, 29 differences between them of over 0.2 eV (0.87 on average) were 58% off, and 86% had the right sign. So rev-vdW-DF2 missed our pass mark (0.2 eV and 25%, with differences under 50% off and 85% right in sign). RPBE met it. Trends between faces are barely tested. No measured case had a halogen, a precursor or a large ligand, or was on Mo or a silicide.", "In all 26 whole reactions that were checked against tabulated enthalpies (of metal halides, carbonyls and RuO₄), all four methods put the way from the gaseous precursor to the film too far uphill, by a mean 1.6 to 1.9 eV a molecule (47% to 57% of the mean size). Their spread doesn't show this error, and how it's shared among the steps is unknown.", "That check is of clean faces. Among spectators only two values were checked, water's binding among O on Ru and CO's barrier to burning among O on Rh (with 0.44 of a layer, against the measured 0.5), and the mean absolute error was 0.18 eV (20% of the mean size) in rev-vdW-DF2, 0.33 (37%) in r²SCAN+rVV10, 0.18 (21%) in optB88-vdW and 0.27 (30%) in RPBE. These are too few for a pass.", "A lower arrangement may exist. A fragment that is no step's reactant has seldom had such a start.", "Of 161 random states and tops on covered faces, a search twice as long from another seed found one lower by over 0.1 eV for 29 (18%), by 1.12 eV at most, and only a higher one for 25. It found one for 1 of the 2 that had none.", "In 14 random cases with no spin in the narrower cells, VASP's r²SCAN+rVV10 gave the saddles' heights over their two ends within 0.008 eV of this program's on average (1.0% of their mean size), and 0.04 eV at worst."], "outcome": "On the lowest proposed path DFT found no saddle, and its start relaxed straight to the products. The top is no stationary point: DFT relaxed it with its reacting coordinates held where PET-MAD's path was highest, and with springs on any other bond within the adsorbate that was about to part.", "top_above_the_reactants_eV": {"covered": {"rev-vdW-DF2": 0.2, "r²SCAN+rVV10": 0.07, "optB88-vdW": 0.18, "RPBE": 0.19, "range": "0.13 eV, 81% of their mean size (0.13 eV without RPBE)"}, "clean": {"rev-vdW-DF2": 0.16, "r²SCAN+rVV10": 0.18, "optB88-vdW": 0.12, "RPBE": 0.12}}, "top_above_the_free_molecule_eV": {"covered": {"rev-vdW-DF2": -4.26, "r²SCAN+rVV10": -4.89, "optB88-vdW": -4.19, "RPBE": -1.95, "range": "2.94 eV, 77% of their mean size (0.70 eV without RPBE)", "signs": "agree"}, "clean": {"rev-vdW-DF2": -5.92, "r²SCAN+rVV10": -6.61, "optB88-vdW": -5.86, "RPBE": -3.76}}, "rates": {"about": "By transition-state theory, at kT/h over the highest in free energy of the top and the two sides, with no tunnelling, diffusion or count of equivalent paths. Where two fragments meet, a constant is per site, and is to be multiplied by both coverages. The adsorbate's atoms vibrate harmonically on a rigid slab, with imaginary modes and those under 50 cm⁻¹ raised to that, which understates the entropy of what is loosely bound. They leave out the layer's own vibrations and the entropy of its arrangements. The products apart have no energy here, so no rise to them is counted.", "°C": [200, 300, 400], "forward": {"rev-vdW-DF2_zero_point_change_to_the_top_eV": -0.01, "rev-vdW-DF2_prefactor_over_the_top_at_300_°C_per_s": "1.9e+12", "log10_rate_constant_per_s": {"rev-vdW-DF2": [10.2, 10.5, 10.8], "r²SCAN+rVV10": [11.6, 11.7, 11.8], "optB88-vdW": [10.4, 10.7, 11.0], "RPBE": [10.3, 10.7, 10.9], "range": [1.4, 1.2, 1.0], "range_without_RPBE": [1.4, 1.2, 1.0]}}, "from_the_gas": {"about": "Of an ideal gas that is trapped at every collision, and then either leaves or takes this step, on 15 sites a nm². It assumes a free way to where the path begins, which may be a ready hole in the layer, so the real chance may be orders of magnitude lower.", "collisions_per_site_and_s_at_10_Pa": [5100.0, 4600.0, 4300.0], "log10_chance_per_collision_if_the_way_in_is_free": {"rev-vdW-DF2": [0.0, 0.0, 0.0], "r²SCAN+rVV10": [0.0, 0.0, 0.0], "optB88-vdW": [0.0, 0.0, 0.0], "RPBE": [0.0, 0.0, 0.0], "range": [0.0, 0.0, 0.0], "range_without_RPBE": [0.0, 0.0, 0.0]}}}, "in_rev-vdW-DF2": {"apart": {"MoOCl4*": "Mo to 4 Mo; Cl to 2 Mo (×2); Cl to 1 Mo; O to 3 Mo", "MoCl4*": "Mo to 3 Mo; Cl to 2 Mo; Cl to 1 Mo (×2); Cl to 3 Mo"}, "along_the_path": {"top": {"eV_against_the_top_on_the_structures_mesh": 0.0, "parting_Mo1–O6_Å": 2.78, "bonded": "Mo to 3 Mo; Cl to 2 Mo (×3); O to 3 Mo"}, "after": {"eV_against_the_top_on_the_structures_mesh": -0.05, "parting_Mo1–O6_Å": 3.09, "bonded": "Mo to 3 Mo; Cl to 2 Mo; Cl to 1 Mo (×2); O to 3 Mo"}}, "at_the_top": {"bonds_to_the_slab_Å": {"Mo1–Mo(s)": [2.53, 2.75, 2.88], "Cl2–Mo(s)": [2.56, 2.68], "Cl3–Mo(s)": [2.53, 2.74], "Cl5–Mo(s)": [2.59, 2.59], "O6–Mo(s)": [1.98, 2.07, 2.1]}, "own_bonds_Å": {"Mo1–Cl2": 2.42, "Mo1–Cl3": 2.44, "Mo1–Cl4": 2.31, "Mo1–Cl5": 2.57}, "bader_charge_e": -2.06, "bader_charges_e": {"Mo1": 1.06, "Cl2": -0.53, "Cl3": -0.53, "Cl4": -0.51, "Cl5": -0.53, "O6": -1.03}, "work_function_eV": {"the_layer_alone": 4.84, "with_it": 5.31}, "moment_of_the_cell_μB": 0.42, "wavenumbers_cm-1": "40 68 86 99 115 134 160 173 184 198 214 226 258 285 343 365 402 529", "to_the_nearest_spectators_Å": ["Cl5–H(l) 2.69", "Cl2–H(l) 2.74", "Mo1–H(l) 2.85"], "structure_Å": "Mo1 0.00 0.00 2.21; Cl2 2.33 -0.67 2.31; Cl3 -1.17 -2.14 2.26; Cl4 -1.23 0.83 3.98; Cl5 1.27 2.23 2.29; O6 -2.61 0.04 1.23; Mo(s) -0.11 -1.81 -0.02; Mo(s) -1.04 0.79 0.04; Mo(s) 1.66 0.79 0.17; Mo(s) 2.64 -1.72 0.00; Mo(s) -2.81 -1.68 0.11; Mo(s) 0.76 3.37 0.02; Mo(s) -3.80 0.88 -0.11; H(l) 3.74 2.03 1.25; H(l) 1.25 -2.78 0.94; H(l) -0.85 2.48 1.09"}}, "doubts": ["The barrier to getting through the layer from the gas has no estimate here, and may be what limits this step.", "Some of these results are doubtful; see the notes after them."], "notes_on_the_results": {"doubts": ["In rev-vdW-DF2 3 of 6 starts of MoOCl4* didn't stay as they were. The lowest of those became MoOCl3* + Cl*, 0.70 eV below the given state, which may be short-lived.", "On PET-MAD 9 of 56 starts of MoOCl4* broke up, so it may split where it reaches the slab, as most of those starts put it in a ready hole in the layer. Its state is only the lowest that stayed whole.", "In rev-vdW-DF2 2 of 4 starts of MoOCl4* on the clean face didn't stay as they were. The lowest of those became MoOCl2* + 2 Cl*, 1.17 eV below the given state, which may be short-lived.", "On PET-MAD 63 of 64 starts of MoOCl4* on the clean face broke up, so it may split as it lands. Its state is only the lowest that stayed whole.", "On PET-MAD 7 of 56 starts of MoCl4* broke up, so it may split where it reaches the slab, as most of those starts put it in a ready hole in the layer. Its state is only the lowest that stayed whole.", "In rev-vdW-DF2 4 of 5 starts of MoCl4* on the clean face didn't stay as they were. The lowest of those became MoCl2* + 2 Cl*, 0.98 eV below the given state, which may be short-lived.", "On PET-MAD 63 of 64 starts of MoCl4* on the clean face broke up, so it may split as it lands. Its state is only the lowest that stayed whole.", "Another path has a saddle in rev-vdW-DF2, at +0.24 eV from this top."]}, "run_times": ["a search for a fragment's layers with the learned potential PET-MAD (90 atoms): 822 s on 16 vCPUs (AMD EPYC).", "anneals by molecular dynamics, and relaxations with a learned potential, and not DFT (76 atoms): 95 s on one shared H100.", "relaxations with a learned potential, and not DFT (76 atoms): 1 s on one shared H100.", "rev-vdW-DF2 relaxation of a slab in our DFT code, 5 runs (76 atoms): 32 to 57 s each on 16 vCPUs (AMD EPYC).", "rev-vdW-DF2 single point on a slab in our DFT code, with a search for lower electronic states, 4 runs (76 to 82 atoms): 19 to 297 s each on 16 vCPUs (AMD EPYC).", "a search for a fragment's poses with the learned potential PET-MAD (70 atoms): 375 s on 16 vCPUs (AMD EPYC).", "a search for a step's saddles with the learned potential PET-MAD, 2 runs (70 to 82 atoms): 1,803 to 1,985 s each on 16 vCPUs (AMD EPYC).", "a search for a fragment's poses among spectators with the learned potential PET-MAD (82 atoms): 559 s on 16 vCPUs (AMD EPYC).", "rev-vdW-DF2 search for a saddle and its ends in our DFT code, with the learned potential PET-MAD choosing the steps (82 atoms): 1,609 s on 16 vCPUs (AMD EPYC).", "r²SCAN+rVV10 single point on a slab in our DFT code, with a search for lower electronic states, 2 runs (76 to 82 atoms): 164 to 278 s each on 16 vCPUs (AMD EPYC).", "optB88-vdW single point on a slab in our DFT code, with a search for lower electronic states, 2 runs (76 to 82 atoms): 36 to 204 s each on 16 vCPUs (AMD EPYC).", "RPBE single point on a slab in our DFT code, with a search for lower electronic states, 2 runs (76 to 82 atoms): 33 to 173 s each on 16 vCPUs (AMD EPYC).", "rev-vdW-DF2 force constants of an adsorbate by finite differences in our DFT code (82 atoms): 769 s on 16 vCPUs (AMD EPYC)."]}